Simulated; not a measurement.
{"formula": "La4Ni2Zn3", "space_group": "C2/m", "property": "electric field gradients and quadrupole couplings", "method": {"name": "r²SCAN", "program": "our DFT code", "known_error": "In our tests on 74 crystals, 83 quadrupole couplings of various elements lay typically 10% from the measured ones, and within 25% four times in five, though small ones can be far off."}, "notes": ["The gradients are for atoms at rest. Vzz is the tensor's principal value of largest size. A coupling is the size of eQVzz/h, for the isotope's tabulated quadrupole moment Q (Stone, IAEA, INDC(NDS)-0833, 2021). A site's number counts its element's sites in the structure's order.", "The gradient at Ni is less sure than the known error says. In our repeats of gradients over 0.3 × 10²¹ V/m² that passed our other checks, our DFT code's and VASP's sizes differed by over a quarter at 17 of 48 sites of Ni and 12 of 44 of Ir, against 4% of all others."], "caution": "Some of these results are doubtful; see the notes after them.", "structure": {"cell": {"a": 14.795, "b": 4.368, "c": 6.747, "beta": 107.75}, "sites": [["La", "4i", 0.2315, 0, 0.1939], ["La", "4i", 0.4257, 0, 0.6473], ["Ni", "4i", 0.3926, 0, 0.0681], ["Zn", "2a", 0, 0, 0], ["Zn", "4i", 0.0897, 0, 0.7205]], "relaxed_in": "r²SCAN", "starting_structure": "a calculated one from the Alexandria database"}, "values": {"sites": {"La1": {"Vzz_1e21_V_per_m2": 12.8, "asymmetry": 0.36, "Vzz_axis": "at 43° to its shortest bond (to Ni)", "isotope": "139La", "quadrupole_coupling_size_MHz": 63.9, "highest_NQR_line_MHz": 13.5}, "La2": {"Vzz_1e21_V_per_m2": 15.2, "asymmetry": 0.36, "Vzz_axis": "at 36° to its shortest bond (to Ni)", "isotope": "139La", "quadrupole_coupling_size_MHz": 75.9, "highest_NQR_line_MHz": 16.0}, "Ni": {"Vzz_1e21_V_per_m2": 5.43, "asymmetry": 0.54, "isotope": "61Ni", "quadrupole_coupling_size_MHz": 21.3, "highest_NQR_line_MHz": 11.1}, "Zn1": {"Vzz_1e21_V_per_m2": -2.05, "asymmetry": 0.94, "isotope": "67Zn", "quadrupole_coupling_size_MHz": 6.06, "highest_NQR_line_MHz": 1.62}, "Zn2": {"Vzz_1e21_V_per_m2": -4.2, "asymmetry": 0.68, "isotope": "67Zn", "quadrupole_coupling_size_MHz": 12.4, "highest_NQR_line_MHz": 3.45}}}, "ground_state": {"method": "r²SCAN", "program": "our DFT code", "energy_above_hull_meV_per_atom": 39, "magnetic_order": "none"}, "notes_on_the_results": {"notes": ["At Ni, Zn1 and Zn2, a coarser mesh of k-points may change the gradient by up to a quarter, or by 0.04 × 10²¹ V/m² where it is small.", "Where the asymmetry is near 1, Vzz's sign and axis say little.", "The remaining notes are on the crystal's structure and ground state.", "Another structure of this formula, one built by analogy with a form of Nd₄Ni₂Zn₃, in space group P2/m, lies 37 meV per atom below the crystal."]}, "run_times": {"this_property": ["Our DFT code, r²SCAN single point with electric field gradients, 2 runs (9 atoms): 21 s (960 k-points) and 33 s (2,000 k-points) on 16 vCPUs (AMD EPYC)."]}}